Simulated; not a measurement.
{"formula": "La2AuZn", "space_group": "Fm-3m", "property": "Mössbauer parameters", "of": {"nucleus": "197Au"}, "method": {"name": "r²SCAN", "program": "dft", "known_error": "In our tests on ten salts, and no alloy, its splittings missed the measured ones by 0.4 mm/s on average, and by as much where they were small."}, "notes": ["The parameters are for atoms at rest. They are calculated with harder PAW data than usual. Velocities are for the γ ray of 77.3 keV.", "The line was fitted to shifts from −1.47 to +2.45 mm/s, so one outside that range may be further off.", "The values leave out spin–orbit coupling."], "values": {"sites": {"Au": {"isomer_shift_mm_per_s": null, "quadrupole_splitting_mm_per_s": 0}}}, "structure": {"cell": {"a": 7.539}, "sites": [["La", "8c", 0.25, 0.25, 0.25], ["Au", "4a", 0, 0, 0], ["Zn", "4b", 0.5, 0.5, 0.5]], "relaxed_in": "r²SCAN", "starting_structure": "a calculated one from the Alexandria database"}, "ground_state": {"method": "r²SCAN", "program": "dft", "energy_above_hull_meV_per_atom": 51, "magnetic_order": "none"}, "notes_on_the_results": {"notes": ["At Au the isomer shift comes out as +6.24 mm/s.", "By Löwdin's projections, Au's d orbitals hold 9.59 electrons. These counts move charge from anions to cations, so they compare only between sites with like neighbours, and to about 0.03 electron.", "The isomer shift is against a source in Pt, from the density at the nucleus by a straight line that is fitted to the measured shifts of 12 sites. It misses those by nearly a fifth of their range, so the shift isn't given as a value.", "The remaining notes are on the crystal's structure and ground state.", "Another structure of this formula, one from Alexandria in space group Pmma, lies 27 meV per atom below the crystal."]}, "run_times": {"this_property": ["r²SCAN single point with electric field gradients, 2 runs (4 atoms, 800 eV cutoff): 32 s (16×16×16 k-mesh) and 2.6 min (21×21×21 k-mesh) on 4 vCPUs (Intel Xeon).", "r²SCAN single point (4 atoms, 2,000 k-points): 20 s on 4 vCPUs (Intel Xeon).", "Together these used 14 vCPU-minutes."]}}